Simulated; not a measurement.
{"formula": "VIrGe", "space_group": "F-43m", "property": "dielectric response", "method": {"name": "r²SCAN perturbation theory, at 0 K", "program": "dft"}, "notes": ["In our tests on crystals that have gaps under 1.5 eV and no Pb or Bi, the electronic permittivity was up to 40% off.", "The indices and the reflectance, at normal incidence, hold well below the gap and above the vibrations, and the polarisability is by Clausius and Mossotti's relation.", "The listed frequencies are harmonic, at Γ and transverse, with each degenerate set given once. Stability away from Γ wasn't calculated.", "The static permittivity is for a cell that keeps its shape, so it leaves out any part from a piezoelectric strain.", "The values leave out spin–orbit coupling.", "The remaining notes are on the crystal's structure and ground state.", "In an intermetallic compound, boride, carbide or silicide of a transition metal, the gap in r²SCAN can be too wide as well as too narrow."], "caution": "Some of these results are doubtful; see the notes after them.", "values": {"static_permittivity": 38.9, "electronic_permittivity": 25.4, "ionic_permittivity": 13.5, "refractive_index": 5.04, "principal_refractive_indices": [5.038, 5.038, 5.038], "birefringence": 0.0, "reflectance_below_the_gap": 0.447, "electronic_polarisability_Å3_per_formula_unit": 10.4, "static_permittivity_tensor": [[38.9, 0, 0], [0, 38.9, 0], [0, 0, 38.9]], "electronic_permittivity_tensor": [[25.4, 0, 0], [0, 25.4, 0], [0, 0, 25.4]], "born_charges_e": [{"site": "V", "mean": 4.87}, {"site": "Ir", "mean": -6.6}, {"site": "Ge", "mean": 1.73}], "infrared_active_frequencies_cm-1": [219, 235], "permittivity_that_each_adds": [0.18, 13.3], "other_optical_frequencies_cm-1": [], "highest_polar_longitudinal_frequency_cm-1": 290}, "structure": {"cell": {"a": 5.797}, "sites": [["V", "4a", 0, 0, 0], ["Ir", "4c", 0.25, 0.25, 0.25], ["Ge", "4b", 0.5, 0.5, 0.5]], "relaxed_in": "r²SCAN", "starting_structure": "a calculated one from the Alexandria database"}, "ground_state": {"method": "r²SCAN", "program": "dft", "energy_above_hull_meV_per_atom": 0, "magnetic_order": "none"}, "notes_on_the_results": {"notes": ["The k-mesh may be coarse for the vibrations. It wasn't refined further, since a small error in their forces would change the static permittivity by under 4%.", "The least direct gap is only 1.35 eV in r²SCAN, whose gaps are usually too narrow, so the electronic permittivity and the figures that grow with it may be too large. In our tests r²SCAN's ε∞ was 7% above measurement in GaAs, but 29% in Cu₂O, whose band edge has d states.", "Of the 13.5 that the ions add to the mean permittivity, 13.3 comes from the vibration at 235 cm⁻¹ (kinetic energy 71% V and 27% Ir). The lowest vibration that adds 0.1 or more is at 219 cm⁻¹ (75% Ge, 13% V and 12% Ir), and adds 0.18. The polar vibrations' mean frequency, weighted by what each adds and taken over inverse squares, is 234 cm⁻¹.", "The lowest optical vibration's kinetic energy is 75% Ge, 13% V and 12% Ir, and the highest one's 71% V and 27% Ir."], "on_the_method": {"known_error": "In our tests against measurements, in r²SCAN, electronic permittivities over 5, in transition metals' compounds, were typically 16% too high (12 crystals), and static ones from 20 to 40 were 16% off (20, mostly measured at room temperature)."}}, "run_times": {"this_property": ["r²SCAN DFPT Γ-point phonons, permittivity and Born charges with their ground state (3 atoms, 432 k-points, further k-points of its own for the field's response): 16 s on 4 vCPUs (AMD EPYC)."]}}